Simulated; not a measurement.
{"property": "migration barrier of a dopant or an impurity", "host": "BN", "host_structure": "zinc-blende", "guest": "Ni", "defect": "interstitial Ni", "charge": 0, "unpaired_electrons": 0, "choice_of_charge": "A rough first look in r²SCAN tried the charges +2, +1 and 0. This one was taken as the lowest of those over part of the gap. It needn't be the stable one at a given Fermi level.", "definition": "The highest point of the lowest path that was found on which the guest can travel without end in at least one direction, counted from the defect's lowest form (a form is a relaxed local minimum), at a fixed charge and spin. As for diffusion in equilibrium, the path needn't pass through that form, though a guest that starts there has to get out of it first. The guest may take a host atom's site while that atom stays beside it (within 3.3 Å for the lowest form, unless the path has a lower one, and about 4.7 Å on the way, or 0.3 Å more in the larger cell). It leaves out the energy to form the defect, and any trapping at others.", "method": "Plane-wave PAW DFT in our DFT code, on the host's r²SCAN lattice, with the supercell fixed and all atoms free. Forms were relaxed from many starts and joined by climbing-image elastic bands, in r²SCAN at 420 eV, in 128 sites with one mean-value k-point. The search then went on from its low forms and hops in 432 sites with the Γ point. In all it took 74 relaxations and 65 bands in r²SCAN. r²SCAN's barrier is from single points on the deciding structures, at 520 eV with one mean-value k-point. HSE06's adds to each of those the change from r²SCAN to HSE06 in the 128-site cell, where both relaxed the forms and the bands. HSE06 had no search of its own. The barrier has no spin polarisation. Single points at 420 eV, with the searches' k-points, then tested the lowest form and the highest saddle against r²SCAN's triplet and, if that lay under 2.5 eV above, against a start with opposite spins. Warnings about magnetism can come from those. There is no zero-point, thermal, spin–orbit or added dispersion term.", "known_errors": "Against measured barriers of interstitials, r²SCAN missed 13 in covalent semiconductors, mostly silicon, by 0.11 eV on average (at worst 0.75 too low); 5 of H, Li and He in TiO₂, SnO₂ and In₂O₃ by 0.42 eV on average (at worst 1.15 too low); and 10 loosely measured ones, most in nitrides, by 0.43 eV on average (at worst 1.15 too low). HSE06 did about as well. None was of a halogen or in HfO₂, ZrO₂ or Al₂O₃, and a measured barrier can include trapping or be along a harder direction. The search can miss a lower form or path. A second one, with other random starts and twice the effort, moved 3 of 97 barriers by over 0.1 eV. VASP, on the same structures, came within 0.02 eV of 18 r²SCAN barriers of closed-shell defects in hosts with a gap, on average, and 0.11 at worst.", "migration_barrier_eV": {"r2SCAN": 1.31, "HSE06": 1.22}, "r2SCAN_barrier_is_for_travel": "in all three dimensions", "directions": {"about": "These are r²SCAN's as relaxed, and those by extent count from form A. Directions and planes are in the conventional cell, and stand for their equivalents, which together may span more dimensions than one path does. All but the lowest had a lighter search, and so are upper bounds.", "r2SCAN_barriers_by_extent_of_travel_eV": {"in all three dimensions": 1.32}}, "path": {"about": "Structures and energies here are r²SCAN's as relaxed, before the final single points, and energies count from form A. A letter stands for all of a form's copies by symmetry, and a hop may be taken either way. Up to five of the lowest forms are listed, with those on the path. Other atoms than those named may lie well off their sites.", "forms": {"A": {"r2SCAN_energy_eV": 0.0, "is": "Ni between the sites. Nearest to the guest are 3 N at 1.75 to 1.77 Å, 3 B at 1.83 to 1.86 Å, 1 N at 2.01 Å and 3 B at 2.13 to 2.16 Å."}}, "hops": [{"hop": 1, "between": ["A", "A"], "largest_moves": "Ni by 1.9 Å", "r2SCAN_energies_along_it_eV": [0.0, 0.38, 1.32, 0.75, 0.16, 0.0], "is_the_highest": true}, {"hop": 2, "between": ["A", "A"], "largest_moves": "Ni by 0.7 Å", "r2SCAN_energies_along_it_eV": [0.0, 0.0, 0.0, 0.0, 0.0]}], "a_sequence_of_hops_that_repeats": [1, 2], "at_the_highest_saddle": "Nearest to the guest are 4 B at 1.65 to 1.89 Å and 5 N at 1.75 to 2.04 Å."}, "r2SCAN_as_relaxed_by_sites_in_the_supercell_eV": {"128": 1.31, "432": 1.31, "128, for the larger cell's form and saddle": 1.3}, "structures": {"about": "The cells are the host's r²SCAN ones. The atoms are those within 4.5 Å of the guest, in Å from it, as r²SCAN relaxed them. The saddle needn't lie beside the lowest form.", "space_group": "F-43m (216)", "conventional_cell_ang": [[3.61, 0.0, 0.0], [0.0, 3.61, 0.0], [0.0, 0.0, 3.61]], "supercell_ang": [[0.0, 10.829, 10.829], [10.829, 0.0, 10.829], [10.829, 10.829, 0.0]], "lowest_form": ["Ni 0.00 0.00 0.00", "N 1.37 -0.88 -0.64", "N -0.91 -0.62 1.38", "N -0.69 1.38 -0.86", "B 0.41 -1.78 0.11", "B 0.07 0.44 -1.78", "B -1.80 0.13 0.42", "N 1.13 1.18 1.17", "B 2.11 0.18 0.24", "B 0.15 0.25 2.13", "B 0.21 2.14 0.19", "N -0.67 -2.51 -0.69", "N -0.72 -0.64 -2.52", "B -1.58 -1.55 -1.56", "N -2.54 -0.68 -0.64", "N 1.14 -2.52 1.17", "N 1.13 1.17 -2.53", "N -2.56 1.18 1.16", "B 2.09 -1.62 -1.63", "B -1.65 -1.62 2.11", "B -1.66 2.12 -1.62", "N 2.92 1.13 -0.68", "N 1.10 -0.67 2.95", "N -0.71 2.96 1.13", "N 2.96 -0.68 1.17", "N 1.14 2.99 -0.69", "B 2.02 -1.57 2.05", "B 2.02 2.05 -1.58", "N -0.72 1.18 2.99", "B -1.61 2.06 2.05", "B 2.02 2.05 2.05", "N 1.12 -2.49 -2.50", "N -2.52 -2.49 1.15", "N -2.53 1.16 -2.49", "B 0.21 -1.56 -3.39", "B -1.59 -3.38 0.24", "B 0.22 -3.40 -1.60", "B -3.42 0.25 -1.57", "B -1.63 0.25 -3.41", "B -3.43 -1.59 0.25", "N 2.95 -0.67 -2.51", "N -0.71 -2.50 2.97", "B 2.03 0.24 -3.40", "N 2.98 -2.53 -0.68", "B 0.20 -3.39 2.06", "N -2.54 2.98 -0.68", "N -0.71 3.00 -2.53", "B 2.06 -3.41 0.23", "N -2.56 -0.67 3.00", "B 0.20 2.09 -3.42", "B -3.43 2.07 0.23", "B -3.45 0.24 2.08", "B 3.83 0.23 -1.58", "B 3.84 -1.59 0.23", "B 0.20 -1.58 3.85", "B -1.61 3.86 0.23", "B 0.20 3.87 -1.59", "B -1.63 0.24 3.87", "N -2.49 -2.46 -2.47", "N 2.92 1.14 2.95", "N 2.92 2.95 1.13", "N 1.10 2.96 2.95", "B 3.82 2.04 0.23", "B 2.01 0.24 3.85", "B 3.83 0.23 2.05", "B 0.20 3.86 2.04", "B 2.02 3.87 0.23", "B 0.20 2.06 3.86", "N 1.11 -0.66 -4.29", "N -0.69 -4.28 1.14", "N 1.12 -4.29 -0.68"], "highest_saddle": ["Ni 0.00 0.00 0.00", "B 1.14 -0.39 1.14", "N -0.29 -1.71 -0.29", "B -1.15 -0.70 -1.15", "B 0.80 1.36 -1.04", "B -1.04 1.36 0.80", "N 1.88 0.41 -0.03", "N -0.03 0.41 1.88", "N -0.13 0.37 -2.00", "N -2.00 0.37 -0.13", "N -0.11 2.26 -0.11", "B 0.76 -2.40 -1.04", "B -1.04 -2.40 0.76", "B 2.64 -0.54 -0.98", "B -0.98 -0.54 2.64", "N 1.69 -1.43 -1.90", "N -1.90 -1.43 1.69", "N 1.79 -1.48 1.79", "B 0.80 -0.54 -2.83", "B -2.83 -0.54 0.80", "B 2.69 1.33 0.83", "B 0.83 1.33 2.69", "N -2.00 -1.50 -2.00", "B -2.84 1.28 -1.02", "B -1.02 1.28 -2.84", "N 1.73 2.20 1.73", "B 0.81 3.11 0.81", "N 1.72 2.19 -1.91", "N -1.91 2.19 1.72", "B -1.02 3.11 -1.02", "N -1.91 2.18 -1.91", "B 2.63 -2.36 0.80", "B 0.80 -2.36 2.63", "N 1.70 -3.25 -0.10", "N -0.10 -3.25 1.70", "N 3.53 -1.45 -0.09", "N -0.09 -1.45 3.53", "B 2.68 -0.53 2.68", "N -0.11 -3.30 -1.97", "N -1.97 -3.30 -0.11", "B -2.86 -2.39 -1.02", "B -1.02 -2.39 -2.86", "N 3.55 0.38 1.74", "N 1.74 0.38 3.56", "N -3.73 -1.45 -0.11", "N -0.11 -1.45 -3.73", "N 3.52 0.37 -1.91", "N -1.91 0.37 3.52", "B 2.61 1.26 -2.81", "B -2.81 1.26 2.61", "B -2.86 -0.55 -2.86", "N 1.71 0.37 -3.72", "N -3.72 0.37 1.71", "B 2.62 3.09 -1.00", "B -1.00 3.09 2.62", "N 3.55 2.21 -0.09", "N -0.09 2.21 3.55", "N -1.93 0.37 -3.73", "N -3.73 0.37 -1.93", "B 0.80 3.09 -2.82", "B -2.82 3.09 0.80", "B 0.80 -4.15 0.80", "N -0.11 2.18 -3.73", "N -3.73 2.18 -0.11", "N 1.71 3.99 -0.10", "N -0.10 3.99 1.71", "B -1.02 -4.17 -1.02", "N -0.10 3.99 -1.92", "N -1.92 3.99 -0.10", "B 2.60 -2.33 -2.80", "B -2.80 -2.33 2.60"]}, "warnings_in_any_run_including_those_set_aside": {"cutoff_below_recommended": "The cutoff of 420 eV is below the recommended 500 eV.", "neb_end_point": "The last end point is at least 0.012 eV higher than another geometry on the same side of the energy maximum, so the barrier from this end point is underestimated.", "barrier_in_doubt": "The path is highest at an end point, so it has no barrier, to the accuracy of force_tolerance.", "lost_moment": "An atom or the cell lost its initial magnetic moment."}, "run_times": ["a first look at one charge, with several r²SCAN relaxations side by side, in our DFT code (129 atoms): 241 s on 16 vCPUs (AMD EPYC).", "a stretch of the search, which is many r²SCAN relaxations and elastic bands, in our DFT code, 3 runs (129 to 433 atoms): 359 to 6,346 s each on 16 vCPUs (AMD EPYC).", "r²SCAN single point, in our DFT code, 2 runs (129 atoms): 15 to 16 s each on 16 vCPUs (AMD EPYC).", "r²SCAN single point, at the higher cutoff and on the finer mesh, in our DFT code, 2 runs (433 atoms): 54 to 57 s each on 16 vCPUs (AMD EPYC).", "relaxations in r²SCAN and then in HSE06, in our DFT code (129 atoms): 69 s on 16 vCPUs (AMD EPYC).", "elastic bands in r²SCAN and then in HSE06, with their ends' relaxations, in our DFT code (129 atoms): 328 s on 16 vCPUs (AMD EPYC).", "HSE06 single point, in our DFT code (129 atoms): 33 s on 16 vCPUs (AMD EPYC).", "r²SCAN single points that test a closed shell against spin-polarised states, in our DFT code (433 atoms): 299 s on 16 vCPUs (AMD EPYC).", "r²SCAN and HSE06 single points that test a closed shell against spin-polarised states, in our DFT code, 2 runs (129 atoms): 143 to 151 s each on 16 vCPUs (AMD EPYC)."]}